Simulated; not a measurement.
{"formula": "Sr3GeS4", "space_group": "Pmmm", "property": "relaxed structure and formation energy", "method": {"name": "r²SCAN+rVV10", "program": "dft"}, "notes": ["A learned potential took the relaxation's first steps, and DFT finished it. No distortion of lower symmetry was looked for, except any that an order of spins or orbitals brings, so the crystal may be unstable against one.", "The hull is built from a list of measured and predicted phases of these elements, in the same method. Most of those were relaxed by a learned potential and then loosely by DFT, which in a few left the potential's cell as it was.", "A label such as Sr1 counts that element's sites, in the structure's order.", "The gap in r²SCAN+rVV10 is typically 20 to 30% too narrow, by our tests."], "structure": {"cell": {"a": 4.161, "b": 5.894, "c": 8.33}, "sites": [["Sr", "1a", 0, 0, 0], ["Sr", "2t", 0.5, 0.5, 0.2558], ["Ge", "1c", 0, 0, 0.5], ["S", "1e", 0, 0.5, 0], ["S", "1g", 0, 0.5, 0.5], ["S", "2s", 0.5, 0, 0.2657]], "relaxed_in": "r²SCAN+rVV10", "before_relaxation": {"source": "a guess, made by putting other elements into another crystal's structure, and relaxing or resizing it with learned potentials", "space_group": "Pmmm", "cell": {"a": 4.215, "b": 5.928, "c": 8.313}, "sites": [["Sr", "1a", 0, 0, 0], ["Sr", "2t", 0.5, 0.5, 0.2557], ["Ge", "1c", 0, 0, 0.5], ["S", "1e", 0, 0.5, 0], ["S", "1g", 0, 0.5, 0.5], ["S", "2s", 0.5, 0, 0.265]]}}, "values": {"formation_energy_eV_per_atom": -1.849, "energy_above_hull_meV_per_atom": 120, "cohesive_energy_eV_per_atom": 4.62, "band_gap_eV": 1.8, "gap_is_direct": false, "least_direct_gap_eV": 1.9, "density_g_per_cm3": 3.77, "volume_Å3_per_atom": 25.54, "magnetic_order": "none", "dimensions_of_bonding": 3, "is_polar": false, "nearest_neighbours_Å": {"Ge–S": 2.85, "Sr–S": 2.91}, "neighbours": {"Sr1": "6 S (2 at 2.95 and 4 at 3.04 Å) [SrS₆ octahedron, angles 86 to 94°]", "Sr2": "6 S (2 at 2.91, 2 at 2.95 and 2 at 2.98 Å) [SrS₆ octahedron]", "Ge": "6 S (4 at 2.85 and 2 at 2.95 Å) [GeS₆ octahedron, angles 86 to 94°]", "S1": "6 Sr (2 at 2.95 and 4 at 2.98 Å)", "S2": "4 Sr at 2.91 Å and 2 Ge at 2.95 Å", "S3": "2 Ge at 2.85 Å and 4 Sr (2 at 2.95 and 2 at 3.04 Å)"}, "lowest_mixture_of_other_formulas": [{"formula": "SrS", "space_group": "Fm-3m", "share_of_atoms": 0.5, "formation_energy_eV_per_atom": -2.489, "structure_is_from": "the Materials Project"}, {"formula": "Sr2GeS4", "space_group": "P2_1/m", "share_of_atoms": 0.438, "formation_energy_eV_per_atom": -1.655, "structure_is_from": "the Materials Project"}, {"formula": "Ge", "share_of_atoms": 0.062}], "energy_above_that_mixture_meV_per_atom": 120}, "notes_on_the_results": {"notes": ["Through its 6 S, Sr1 shares edges with 10 Sr and 2 Ge, and corners with 2 Sr (Sr–S–Sr 180°) and 4 Ge. Through its 6 S, Sr2 shares edges with 8 Sr and 4 Ge, and corners with 6 Sr (Sr–S–Sr 177 to 180°). Through its 6 S, Ge shares edges with 10 Sr and 2 Ge, and corners with 4 Sr and 2 Ge (Ge–S–Ge 180°).", "The formation energy is relative to fcc Sr (ferromagnetic in r²SCAN+rVV10, unlike the real metal; the moments lower that metal by about 8 meV per Sr atom), diamond Ge and orthorhombic S₈.", "Another structure of this formula, one from Alexandria in space group Pmn2_1, lies 63 meV per atom below the crystal. That structure has a formation energy of −1.913 eV per atom and 26.3 Å³ per atom, and is listed with 16 atoms in its primitive cell. On its own mesh of k-points, that structure's gap is 2.4 eV in r²SCAN+rVV10.", "The relaxed crystal is itself among the listed phases, one built by analogy with a form of Sr₃PbS₄.", "No moments survive from a start with parallel spins.", "The band gap is indirect, from the zone-boundary point k = (0, 0.5, 0.5) to the zone-boundary point k = (0.5, 0.5, 0). The least direct gap lies at the zone-boundary point k = (0.5, 0.5, 0.5). Here k is in the reciprocal axes of the conventional cell."], "on_the_method": {"known_error": "On compounds with a large volume per atom in our tests, it missed measured formation enthalpies by 0.06 eV per atom and volumes by 1.7% on average. Its competing phases and elements may have used any of our builds. Put on one zero, their energies agreed within 0.13 meV per atom in nine of ten, but about one magnetic run in fifty ended in another state."}}, "run_times": {"relaxation_and_ground_state": ["The learned potential PET-MAD, first guess at the structure, which DFT may not use (8 atoms): 11 s on 4 vCPUs (AMD EPYC).", "r²SCAN+rVV10 single point (8 atoms, 48 k-points, spin-polarised): 10 s on 4 vCPUs (AMD EPYC).", "r²SCAN+rVV10 relaxation (8 atoms, 48 k-points, 5 steps): 10 s on 4 vCPUs (AMD EPYC).", "r²SCAN+rVV10 relaxation (8 atoms, 200 k-points, 4 steps): 10 s on 16 vCPUs (AMD EPYC).", "r²SCAN+rVV10 single point with band energies, 2 runs (8 atoms, 48 k-points): 9 s (bands at 36 k-points) and 10 s (bands at 82 k-points) on 4 vCPUs (AMD EPYC).", "Together these used 6.0 vCPU-minutes."]}}